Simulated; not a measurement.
{"formula": "C5H8N6O", "space_group": "P2_1/c", "property": "relaxed structure and formation energy", "method": {"name": "r²SCAN+rVV10", "program": "dft", "known_error": "On molecular and organic crystals with hydrogen in our tests, none with a Hubbard U, it put 14 formation energies 0.1 eV per atom below their measured enthalpies, and made volumes 5% too small, on average. Its competing phases and elements may have used any of our builds. Put on one zero, their energies agreed within 0.13 meV per atom in nine of ten, but about one magnetic run in fifty ended in another state."}, "notes": ["A learned potential took the relaxation's first steps, and DFT finished it. No distortion of lower symmetry was looked for, except any that an order of spins or orbitals brings, so the crystal may be unstable against one.", "The hull is built from a list of measured and predicted phases of these elements, in the same method. Most of those were relaxed by a learned potential and then loosely by DFT, which in a few left the potential's cell as it was.", "The formation energy leaves out zero-point energy, which matters with so much hydrogen, and in our tests those of compounds rich in N–H bonds lay 0.06 to 0.19 eV per atom below their measured enthalpies.", "The cohesive energy is relative to free atoms, and not to free molecules.", "An organic compound can lie far above the hull and still keep, since its bonds change only over high barriers.", "The groups are judged by their atoms' distances, and leave out bonds to metals.", "A label such as C1 counts that element's sites, in the structure's order.", "The formation energy is relative to graphite, H₂ molecules, O₂ molecules and N₂ molecules.", "In a crystal of molecules, the gap in r²SCAN+rVV10 was typically 35 to 45% narrower than by G₀W₀ in our tests."], "values": {"formation_energy_eV_per_atom": -0.219, "energy_above_hull_meV_per_atom": 126, "cohesive_energy_eV_per_atom": 4.66, "band_gap_eV": 3.95, "gap_is_direct": false, "least_direct_gap_eV": 4.06, "density_g_per_cm3": 1.44, "volume_Å3_per_atom": 9.66, "magnetic_order": "none", "covalent_groups_of_non_metals_per_formula_unit": {"C4H2N3O": 1, "CH6N3": 1}, "dimensions_of_bonding": 0, "is_polar": false, "nearest_neighbours_Å": {"H–N": 1.01, "C–N": 1.16, "C–O": 1.26, "C–C": 1.39}, "neighbours": {"C1 and C3": "1 N at 1.16 to 1.17 Å and 1 C at 1.39 Å (N–C–C 176 to 179°)", "C2": "3 C (2 at 1.39 and 1 at 1.45 Å)", "C4": "1 O at 1.26 Å, 1 N at 1.34 Å and 1 C at 1.45 Å", "C5": "3 N (2 at 1.33 and 1 at 1.34 Å)", "H1 and H4": "1 N at 1.01 Å, facing 1 N at 2.10 to 2.18 Å (N–H···N 147 to 149°)", "H2": "1 N at 1.02 Å, facing 1 N at 1.96 Å (N–H···N 156°)", "H3 and H5": "1 N at 1.01 Å, facing 1 N at 2.27 to 2.28 Å (N–H···N 132 to 142°)", "H6, H7 and H8": "1 N at 1.01 to 1.02 Å, facing 1 O at 1.84 to 1.97 Å (N–H···O 144 to 173°)", "O": "1 C at 1.26 Å", "N1 and N2": "1 C at 1.16 to 1.17 Å", "N3, N4, N5 and N6": "2 H at 1.01 to 1.02 Å (117 to 122° apart) and 1 C at 1.33 to 1.34 Å"}, "lowest_mixture_of_other_formulas": [{"formula": "C3H6N6", "space_group": "P2_1/c", "share_of_atoms": 0.625, "formation_energy_eV_per_atom": -0.23}, {"formula": "NH4CH2O2N", "space_group": "Ibam", "share_of_atoms": 0.275, "formation_energy_eV_per_atom": -0.731, "structure_is_from": "the Materials Project"}, {"formula": "C", "share_of_atoms": 0.1}], "energy_above_that_mixture_meV_per_atom": 126}, "measured": ["Measured at 123 K: a = 8.849 Å, b = 4.981 Å, c = 18.705 Å and β = 100.16° (Turner et al., CrystEngComm, 2012; COD 7208802). The relaxed volume is 4.7% smaller. In the measured cell, the relaxed fractional coordinates put every atom within 0.16 Å of its measured place.", "Measured: volume 10.14 Å³/atom (123 K, diffraction)."], "structure": {"cell": {"a": 8.769, "b": 4.878, "c": 18.455, "beta": 101.67}, "sites": [["C", "4e", 0.0174, 0.1676, 0.3981], ["C", "4e", 0.1605, 0.2248, 0.8913], ["C", "4e", 0.1668, 0.0099, 0.8423], ["C", "4e", 0.3039, 0.1525, 0.4306], ["C", "4e", 0.3317, 0.0258, 0.1728], ["H", "4e", 0.1545, 0.2192, 0.6807], ["H", "4e", 0.1812, 0.5011, 0.7421], ["H", "4e", 0.1925, 0.6144, 0.9885], ["H", "4e", 0.3055, 0.1807, 0.5938], ["H", "4e", 0.3666, 0.6829, 0.235], ["H", "4e", 0.3945, 0.6338, 0.0084], ["H", "4e", 0.4566, 0.0801, 0.093], ["H", "4e", 0.4831, 0.7184, 0.1692], ["O", "4e", 0.4343, 0.2417, 0.4225], ["N", "4e", 0.0984, 0.5655, 0.0938], ["N", "4e", 0.1725, 0.667, 0.3006], ["N", "4e", 0.2177, 0.1178, 0.2036], ["N", "4e", 0.2948, 0.5607, 0.9754], ["N", "4e", 0.3727, 0.1614, 0.1171], ["N", "4e", 0.4127, 0.6963, 0.7004]], "relaxed_in": "r²SCAN+rVV10", "before_relaxation": {"source": "a measured one from the Crystallography Open Database", "space_group": "P2_1/c", "cell": {"a": 8.849, "b": 4.981, "c": 18.705, "beta": 100.16}, "sites": [["C", "4e", 0.0243, 0.1533, 0.3959], ["C", "4e", 0.1674, 0.2344, 0.8921], ["C", "4e", 0.1778, 0.0217, 0.8445], ["C", "4e", 0.306, 0.1519, 0.4324], ["C", "4e", 0.3297, 0.0164, 0.1715], ["H", "4e", 0.154, 0.2402, 0.6837], ["H", "4e", 0.1869, 0.5117, 0.7438], ["H", "4e", 0.1929, 0.6163, 0.9868], ["H", "4e", 0.3001, 0.1976, 0.5943], ["H", "4e", 0.3733, 0.6869, 0.2342], ["H", "4e", 0.3911, 0.6304, 0.0076], ["H", "4e", 0.45, 0.0737, 0.0911], ["H", "4e", 0.4847, 0.7255, 0.1665], ["O", "4e", 0.4354, 0.2413, 0.4257], ["N", "4e", 0.0911, 0.5506, 0.0989], ["N", "4e", 0.1868, 0.6517, 0.3042], ["N", "4e", 0.2166, 0.1012, 0.2039], ["N", "4e", 0.294, 0.5533, 0.9777], ["N", "4e", 0.3661, 0.1489, 0.1155], ["N", "4e", 0.4123, 0.6974, 0.6974]]}}, "notes_on_the_results": {"notes": ["The strongest bonds, judged by their lengths, form separate C₄H₂ON₃ and CH₆N₃ groups, and the shortest contact between those is H–O at 1.84 Å. That joins two of one kind of part, and not parts of different kinds. Between atoms other than H it is O–N at 2.84 Å.", "Another structure of this formula, in space group P-1, made of separate C₅H₆N₆ and H₂O groups, lies 47 meV per atom below the crystal. That structure has a formation energy of −0.266 eV per atom and 8.5 Å³ per atom, and is listed with 40 atoms in its primitive cell. On its own mesh of k-points, that structure's gap is 3.4 eV in r²SCAN+rVV10.", "The relaxed crystal is itself among the listed phases, and the Materials Project or the COD lists a sample in its space group.", "No moments survive from a start with parallel spins.", "The band gap is indirect, from the zone-boundary point k = (0.5, 0.5, −0.5) to the zone-boundary point k = (0.5, 0, 0). The least direct gap lies at the zone-boundary point k = (0.5, 0.5, −0.5). Here k is in the reciprocal axes of the conventional cell."]}, "run_times": {"relaxation_and_ground_state": ["The learned potential PET-MAD, first guess at the structure, which DFT may not use (80 atoms): 50 s on 4 vCPUs (AMD EPYC).", "r²SCAN+rVV10 single point (80 atoms, 15 k-points, spin-polarised): 33 s on 16 vCPUs (Intel Xeon).", "r²SCAN+rVV10 relaxation, 2 runs (80 atoms): 44 s (56 k-points, 2 steps) and 66 s (15 k-points, 12 steps) on 16 vCPUs (Intel Xeon).", "r²SCAN+rVV10 single point with band energies, 3 runs (80 atoms, 12 k-points): from 27 s (bands at 10 k-points) to 57 s (bands at 61 k-points) on 16 vCPUs (Intel Xeon), summing to 1.9 min.", "Together these used 73 vCPU-minutes."]}}